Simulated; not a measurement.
{"formula": "CaPtGeSi2", "space_group": "I4mm", "property": "plasma frequency and Fermi velocity", "method": {"name": "r²SCAN", "program": "The DFT code and BoltzTraP2 26.3.1", "known_error": "In our tests on 28 metals, its plasma frequencies missed the measured ones by 13% in the median and were mostly too high, most of all in the magnets Fe and FeSn, at 1.7 and 2.6 times the measured."}, "notes": ["BoltzTraP2 interpolated the bands from 556 irreducible k-points. The sums over the Fermi surface are at 300 K, without spin–orbit coupling. The plasma frequency is Drude's, unscreened. All electrons are taken to have one mean free path λ, which isn't calculated. Correlations that make electrons heavier are left out."], "structure": {"cell": {"a": 4.285, "c": 9.996}, "sites": [["Ca", "2a", 0, 0, 0], ["Pt", "2a", 0, 0, 0.3488], ["Ge", "2a", 0, 0, 0.5962], ["Si", "4b", 0, 0.5, 0.2416]], "relaxed_in": "r²SCAN", "starting_structure": "a calculated one from the Open Quantum Materials Database"}, "values": {"plasma_frequency_eV": 4.48, "rms_fermi_velocity_1e5_m_per_s": 7.16, "resistivity_times_mean_free_path_1e-16_ohm_m2": 18.7, "lowest_plasma_frequency_eV": 4.03, "highest_plasma_frequency_eV": 4.69, "resistivity_times_mean_free_path_along_best_axis_1e-16_ohm_m2": 18.1, "resistivity_times_mean_free_path_along_worst_axis_1e-16_ohm_m2": 20.1}, "ground_state": {"method": "r²SCAN", "program": "dft", "energy_above_hull_meV_per_atom": 56, "magnetic_order": "none"}, "notes_on_the_results": {"notes": ["The plasma frequency is 4.69 eV in the ab plane and 4.03 along c, with a root mean square of 4.48. On their own k-mesh, these sums have 0.28 states per eV and atom at the Fermi level.", "The resistivity times λ is 18.1 × 10⁻¹⁶ Ω m² in the ab plane and 20.1 along c, with a harmonic mean of 18.7."]}, "run_times": {"this_property": ["r²SCAN single point with band energies, 4 runs (5 atoms, 512 k-points): from 10 s (bands at 89 k-points) to 22 s (bands at 320 k-points) on 4 vCPUs (AMD EPYC), summing to 64 s.", "r²SCAN single point with band energies (5 atoms, 512 k-points, bands at 556 k-points): 14 s on 16 vCPUs (AMD EPYC).", "BoltzTraP2, band interpolation and Boltzmann transport, 3 runs (5 atoms, 3 bands): from 7 s (556 irreducible k-points) to 8 s (210 irreducible k-points) on 4 vCPUs (Intel Xeon), summing to 23 s.", "Together these used 9.5 vCPU-minutes."]}}